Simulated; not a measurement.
{"formula": "La3IrPt2Zn3", "space_group": "P-62m", "property": "orbital make-up of the electronic states", "method": {"name": "r²SCAN, with Löwdin's projections of the states", "program": "our DFT code", "known_error": "In our tests on 61 crystals, our DFT code and VASP agreed within 0.05 eV on a centre and 1 point on a share nine times in ten, but another choice of orbitals often changes a share by 10 to 60% of itself, and typically moves a centre by 0.1 eV, or by 0.3 for an early metal's d and 0.7 for a metal's p."}, "notes": ["Our DFT code projects the states on free atoms' orbitals, made orthogonal by Löwdin's method, and our own script averages over energy, so counts and shares are approximate.", "A shell's centre is the mean energy of the middle 80% of its filled states, over all its element's atoms, and its marks are the means around their 10% and 90% points. Its count includes its share of the bonds, so a formally empty shell has one too.", "In our tests against measurement (in arXiv:1505.05245 and arXiv:2007.11150), r²SCAN put the d states of Zn and Cd 1.6 to 3.2 eV too high.", "Energies are from the Fermi level, and states are counted down to −12 eV, or −17 for La 5d and Zn 3d. A shell may have gaps between its marks, so its centre is a mean and needn't be a level. Weight in a distant band can pull a mark far out, and the centre too.", "Densities of states are of both spins, and are converged to about 5%, except beside narrow peaks and in dips. Those at the Fermi level are averaged over about 0.1 eV, so beside a steep edge they take in its tail.", "The rest of the states lies in shells that aren't named, such as most elements' outer s, or in no orbital, as between the atoms. Most metals' empty p shells aren't projected on, so their neighbours' counts and shares take in part of that weight.", "The d shell of La is wide enough to take in part of the neighbours' states, so its weight in the filled states and at the Fermi level can be too high.", "The f shell of La is empty in the free atom, so its count is mixed in from other states, and its weight in the filled states and at the Fermi level depends much on the projection.", "These states are calculated without spin–orbit coupling, which would split Ir 5d and Pt 5d."], "values": {"filled_shells": {"La 5d": {"electrons_per_atom": 2.4, "centre_eV": -2.78, "lower_mark_eV": -5.4, "upper_mark_eV": -0.3}, "La 4f": {"electrons_per_atom": 0.2, "centre_eV": -2.31, "lower_mark_eV": -4.2, "upper_mark_eV": -0.3}, "Ir 5d": {"electrons_per_atom": 8.4, "centre_eV": -2.36, "lower_mark_eV": -4.2, "upper_mark_eV": -1.2}, "Pt 5d": {"electrons_per_atom": 9.0, "centre_eV": -3.51, "lower_mark_eV": -4.3, "upper_mark_eV": -2.7}, "Zn 3d": {"electrons_per_atom": 10.0, "centre_eV": -7.24, "lower_mark_eV": -7.5, "upper_mark_eV": -7.0}}, "states_at_the_fermi_level_per_eV_per_atom": 0.6, "mean_states_per_eV_per_atom_in_ranges_from_the_fermi_level": {"−1.5 to 0 eV": 0.51, "−0.3 to 0 eV": 0.48, "0 to 0.3 eV": 0.7, "0 to 1.5 eV": 0.7}, "shares_at_the_fermi_level_percent": {"La 5d": 49, "Ir 5d": 8, "La 4f": 6, "Pt 5d": 5, "the rest": 32}, "states_at_the_fermi_level_per_eV_per_atom_of_its_element": {"La 5d": 0.89, "La 4f": 0.12, "Ir 5d": 0.42, "Pt 5d": 0.13, "Zn 3d": 0.008}}, "structure": {"cell": {"a": 7.402, "c": 4.093}, "sites": [["La", "3f", 0.4086, 0, 0], ["Ir", "1a", 0, 0, 0], ["Pt", "2d", "1/3", "2/3", 0.5], ["Zn", "3g", 0.7743, 0, 0.5]], "relaxed_in": "r²SCAN", "starting_structure": "a calculated one from the Open Quantum Materials Database"}, "ground_state": {"method": "r²SCAN", "program": "our DFT code", "energy_above_hull_meV_per_atom": 10, "magnetic_order": "none"}, "notes_on_the_results": {"notes": ["Within 1.5 eV of the Fermi level the density of states, per eV and atom and averaged over about 0.1 eV, is highest (0.88) at +0.80 eV. It stays above half of that from −0.42 to +1.43 eV. Within 1.5 eV of the Fermi level it is lowest (0.29) at the upper end of that range."]}, "run_times": {"this_property": ["Our DFT code, r²SCAN single point with density of states (9 atoms, 324 k-points, 1,600-point k-mesh for the density of states): 24 s on 16 vCPUs (AMD EPYC)."]}}